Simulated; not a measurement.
{"formula": "LaPdAu3", "space_group": "P2_1/m", "property": "band gap", "method": {"name": "HSE06, without phonons or spin–orbit coupling", "program": "dft", "known_error": "In our tests HSE06 closed several narrow gaps, of up to 0.3 eV, and an optical one of 0.75 eV. A zero can also be false where the real crystal has a lower symmetry."}, "values": {"band_gap_eV": 0.0, "band_gap_with_spin_orbit_eV": null}, "structure": {"cell": {"a": 5.466, "b": 5.558, "c": 7.253, "beta": 109.44}, "sites": [["La", "2e", 0.2385, 0.25, 0.1673], ["Pd", "2e", 0.6316, 0.25, 0.9589], ["Au", "2e", 0.6755, 0.25, 0.6013], ["Au", "4f", 0.1944, 0.0062, 0.6937]], "relaxed_in": "r²SCAN", "starting_structure": "a calculated one from the Alexandria database"}, "ground_state": {"method": "r²SCAN", "program": "dft", "energy_above_hull_meV_per_atom": 99, "band_gap_eV": 0.0, "band_gap_with_spin_orbit_eV": 0.0, "magnetic_order": "none"}, "notes_on_the_results": {"notes": ["HSE06 with spin–orbit coupling wasn't run, since so plain a metal would have no gap with it either."]}, "run_times": {"this_property": ["HSE06 single point with band energies (10 atoms, 80 k-points, bands at 14 k-points): 97 s on 16 vCPUs (Intel Xeon)."]}}